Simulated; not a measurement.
{"formula": "CuSO4·5H2O", "space_group": "P-1", "property": "relaxed structure and ground state", "method": {"name": "SCAN", "program": "VASP 6.6.1", "in_general": "The crystal is relaxed with density functional theory in VASP, a plane-wave PAW code, using SCAN, a meta-GGA functional, with spin. DFT starts from a learned potential's guess (PET-MAD or PET-OMat) where that lies near the starting structure, and from the starting structure too where the guess goes far. A few collinear magnetic orders are tried wherever a moment survives, and the relaxation keeps the starting symmetry unless such an order lowers it. All this is at 0 K, for perfectly ordered crystals, without zero-point energy, spin–orbit coupling, a Hubbard U or long-range dispersion forces. VASP gives the energies, forces and stresses, and our own optimiser moves the atoms and the cell, with the stress corrected for the finite cutoff."}, "structure": {"cell": {"a": 5.94, "b": 6.009, "c": 10.625, "alpha": 77.27, "beta": 82.36, "gamma": 72.75}, "sites": [["Cu", "1a", 0, 0, 0], ["Cu", "1g", 0, 0.5, 0.5], ["H", "2i", 0.0684, 0.1994, 0.7048], ["H", "2i", 0.1232, 0.3073, 0.0933], ["H", "2i", 0.1582, 0.6409, 0.882], ["H", "2i", 0.2321, 0.7846, 0.509], ["H", "2i", 0.2444, 0.6058, 0.6443], ["H", "2i", 0.3071, 0.8964, 0.305], ["H", "2i", 0.3221, 0.1729, 0.6274], ["H", "2i", 0.3393, 0.0938, 0.3702], ["H", "2i", 0.3353, 0.1862, 0.8725], ["H", "2i", 0.4246, 0.8986, 0.8884], ["S", "2i", 0.3828, 0.5058, 0.2162], ["O", "2i", 0.0162, 0.7325, 0.9262], ["O", "2i", 0.1431, 0.691, 0.5737], ["O", "2i", 0.1501, 0.2095, 0.6188], ["O", "2i", 0.2145, 0.7442, 0.1877], ["O", "2i", 0.2885, 0.0379, 0.8966], ["O", "2i", 0.3354, 0.3901, 0.3503], ["O", "2i", 0.3687, 0.358, 0.1248], ["O", "2i", 0.3775, 0.9209, 0.3769], ["O", "2i", 0.3728, 0.4658, 0.7981]], "relaxed_in": "SCAN", "starting_structure": "a calculated one from the Materials Project", "before_relaxation": {"space_group": "P-1", "cell": {"a": 5.971, "b": 6.057, "c": 10.837, "alpha": 77.61, "beta": 82.36, "gamma": 72.98}, "sites": [["Cu", "1a", 0, 0, 0], ["Cu", "1g", 0, 0.5, 0.5], ["H", "2i", 0.0646, 0.2029, 0.7028], ["H", "2i", 0.1204, 0.3038, 0.0991], ["H", "2i", 0.1644, 0.6391, 0.8808], ["H", "2i", 0.2358, 0.7827, 0.5094], ["H", "2i", 0.2543, 0.6005, 0.6419], ["H", "2i", 0.3062, 0.9056, 0.3048], ["H", "2i", 0.3226, 0.1673, 0.6273], ["H", "2i", 0.3368, 0.1042, 0.3695], ["H", "2i", 0.3431, 0.1832, 0.8766], ["H", "2i", 0.4307, 0.8949, 0.8927], ["S", "2i", 0.3771, 0.5081, 0.215], ["O", "2i", 0.0192, 0.7419, 0.9169], ["O", "2i", 0.1484, 0.6884, 0.5745], ["O", "2i", 0.1497, 0.2063, 0.6179], ["O", "2i", 0.2046, 0.7436, 0.1898], ["O", "2i", 0.2965, 0.0344, 0.9039], ["O", "2i", 0.3361, 0.3913, 0.3482], ["O", "2i", 0.3619, 0.3593, 0.1246], ["O", "2i", 0.3739, 0.93, 0.3772], ["O", "2i", 0.3785, 0.4588, 0.8023]]}}, "values": {"volume_Å3_per_atom": 8.39, "density_g_per_cm3": 2.35, "formation_energy_eV_per_atom": -1.139, "band_gap_eV": 1.96, "least_direct_gap_eV": 1.98, "magnetic_order": "ferromagnetic", "net_spin_moment_μB_per_formula_unit": 1.0, "largest_atomic_spin_moment_μB": 0.78}, "measured": ["Measured at an unlisted temperature: a = 5.986 Å, b = 6.141 Å, c = 10.736 Å, α = 77.33°, β = 82.27° and γ = 72.57° (Bacon and Titterton, Zeitschrift für Kristallographie, 1975; COD 9008253). The relaxed volume is 3.8% smaller. In the measured cell, the relaxed fractional coordinates put every atom within 0.12 Å of its measured place."], "notes_on_the_results": {"notes": ["Relaxed CuSO₄·5H₂O: space group P-1, 42 atoms in the primitive cell, 8.39 Å³ per atom, 2.35 g/cm³", "Neighbours: Cu1 and Cu2 have 6 O (4 at 1.91 to 1.96 and 2 at 2.40 to 2.47 Å) [CuO₆ octahedron, uneven bonds, angles 86 to 94°]. H1, H5, H6 and H9 have 1 O at 0.97 to 0.98 Å, and face 1 O at 1.76 to 1.92 Å (O–H···O 150 to 167°). H2, H3, H4, H7, H8 and H10 have 1 O at 0.98 to 0.99 Å, and face 1 O at 1.66 to 1.74 Å (O–H···O 168 to 176°). S has 4 O (1 at 1.47, 2 at 1.48 and 1 at 1.50 Å). O1, O2, O3 and O5 have 2 H at 0.97 to 0.99 Å (108 to 111° apart) and 1 Cu at 1.91 to 1.96 Å. O4 and O6 have 1 S at 1.47 to 1.48 Å and 1 Cu at 2.40 to 2.47 Å (S–O–Cu 130 to 137°). O7 and O9 have 1 S at 1.48 to 1.50 Å. O8 has 2 H at 0.97 and 0.98 Å (106° apart).", "The strongest bonds, judged by their lengths, form chains and separate H₂O groups, and the shortest contact between those is H–O at 1.66 Å. That joins two of one kind of part, and not parts of different kinds. Between atoms other than H it is O–O at 2.65 Å.", "DFT ends in this structure both from the starting structure and from a learned potential's guess.", "Formation energy: −1.139 eV per atom, from fcc Cu (space group Fm-3m), H₂ molecules, orthorhombic S₈ (space group Fddd) and O₂ molecules.", "Magnetism: undecided, since a doubled cell would be over our limit of 80 atoms, and so spins that are one cell apart couldn't be opposed, as in Cu–Cu pairs at 5.94 Å and Cu–Cu pairs at 6.01 Å. The results here are for the lowest order that was found without doubling the cell, which is ferromagnetic, with a net moment of 1.00 μB per formula unit (μ₀M = 0.066 T). There too, the lowest states are too close to rank with confidence. The moments within atomic spheres, whose radii are about 0.4 of each atom's shortest bond and so grow with it, are Cu1 0.78, Cu2 0.76 μB.", "This is the lowest state found from three collinear starts. On the structure relaxed from parallel spins, rougher runs with fewer k-points give the states these energies in meV per Cu, by the share of Cu1–Cu2 pairs that are opposed: parallel, 0; all at 5.50 Å, +0.1; no moments, +761. With each relaxed and with the full k-points, the best other state lies 0.1 meV per Cu higher. In the list, the state at +761 is a metal.", "Band gap (SCAN): 1.96 eV, indirect, from the zone-boundary point k = (0, 0.5, 0.5) to the zone-boundary point k = (0.5, 0, 0). Both edges belong to the minority spin. The least direct gap within one spin is 1.98 eV, at the zone-boundary point k = (0, 0.5, 0.5). Here k is in the reciprocal axes of the conventional cell."]}, "run_times": {"this_calculation": ["The learned potential PET-MAD, first guess at the structure, which DFT may not use (42 atoms): 33 s on 4 vCPUs (AMD EPYC).", "VASP, SCAN single point, 4 runs (42 atoms, 18 k-points, spin-polarised, light settings): 4.7 to 6.5 min each on 16 vCPUs, summing to 23 min.", "VASP, SCAN single point (42 atoms, 18 k-points, light settings): 15 min on 4 vCPUs (AMD EPYC).", "The learned potential PET-OMat, finite-difference Hessian to precondition DFT's relaxation, 4 runs (42 atoms): 21 to 35 s each on 4 vCPUs (AMD EPYC), summing to 1.9 min.", "VASP, SCAN relaxation, 3 runs (42 atoms, spin-polarised): from 28 min (75 k-points, 3 steps) to 55 min (18 k-points, 10 steps) on 32 vCPUs (AMD EPYC), summing to 1.8 h.", "VASP, SCAN relaxation (42 atoms, 12 k-points, spin-polarised, 7 steps): 30 min on 16 vCPUs (AMD EPYC).", "VASP, SCAN single point with band energies (42 atoms, 75 k-points, bands at 195 k-points, spin-polarised): 61 min on 32 vCPUs (AMD EPYC).", "Together these used 107 vCPU-hours."]}}